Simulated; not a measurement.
{"formula": "La3ZnAlSe7", "space_group": "P6_3", "property": "spin–orbit splittings at the band edges", "method": {"name": "r²SCAN with spin–orbit coupling", "program": "dft", "known_error": "In our tests on 11 semiconductors with no atom heavier than tellurium, r²SCAN's split-off energies were typically 5% under the measured ones (in Carrier and Wei, arXiv:cond-mat/0403409), while its gaps are usually too narrow, and its spin splittings have had only one test against measurement (Sakano et al., arXiv:1205.3005)."}, "notes": ["The bands, and so the gap, were made self-consistent with spin–orbit coupling, with no atom moved.", "Coordinates of k are in the reciprocal axes of the conventional cell.", "The remaining notes are on the crystal's structure and ground state.", "The gap in r²SCAN+rVV10 is typically 20 to 30% too narrow, by our tests."], "structure": {"cell": {"a": 10.617, "c": 6.369}, "sites": [["La", "6c", 0.1443, 0.3745, 0], ["Zn", "2a", 0, 0, 0.0654], ["Al", "2b", "1/3", "2/3", 0.4145], ["Se", "2b", "1/3", "2/3", 0.7841], ["Se", "6c", 0.0959, 0.5754, 0.27], ["Se", "6c", 0.0995, 0.2544, 0.5329]], "relaxed_in": "r²SCAN+rVV10", "starting_structure": "a guess, made by putting other elements into another crystal's structure, and relaxing or resizing it with learned potentials"}, "values": {"r²SCAN_gap_without_the_coupling_eV": 2.25, "r²SCAN_gap_with_the_coupling_eV": 2.13, "valence_top_at": "near k = (0.04, 0, 0)", "conduction_bottom_at": "near k = (0.33, 0.33, 0.12)", "valence_split_off_energy_eV": 0.42, "valence_spin_splitting_meV": 12, "valence_spin_splitting_coefficient_α_eV_Å": 0.23, "conduction_spin_splitting_meV": 2}, "ground_state": {"method": "r²SCAN+rVV10", "program": "dft", "energy_above_hull_meV_per_atom": 1, "magnetic_order": "none"}, "notes_on_the_results": {"notes": ["Without the coupling, the valence edge at Γ has three levels within 74 meV. With it, the second pair of levels there lies 42 meV lower than the first, and the third 441 meV lower. That fits one threefold level which the crystal field has split, with a split-off energy of 416 meV, though the levels' orbitals weren't examined.", "Without the coupling, the conduction edge isn't a threefold level that lies clear of the other bands, so it gets no split-off energy.", "Spins at the valence edge: the band's two branches lie 12 meV apart. The edge lies 0.028 Å⁻¹ from Γ, where time reversal makes them meet, and 3.0 meV higher than the band there. Near Γ they part by 2αk, with a linear coefficient α of 0.23 eV Å across [0 0 1] and 0.09 along it. The spins mix Rashba's pattern with a radial one. Their component along any one axis makes up at most 48% of their squared length, with each direction of k weighted by its splitting squared. Rashba's pattern makes up 83% of the spins' squared length, with the same weights.", "Spins at the conduction edge: the band's two branches lie 1.9 meV apart. The edge is a valley away from the k-points at which time reversal makes them meet, so it has no linear coefficient. Of such points the band comes nearest to the edge at M, 143 meV higher, near which its branches part by 2αk, with α of 0.10 eV Å roughly along [1 −3 0], 0.08 along [3 2 0], and next to nothing at right angles to both."]}, "run_times": {"this_property": ["r²SCAN single point (24 atoms, 36 k-points): 26 s on 4 vCPUs (AMD EPYC).", "r²SCAN single point (24 atoms, 96 k-points): 16 s on 16 vCPUs (AMD EPYC).", "r²SCAN single point with band energies, 2 runs (24 atoms, 36 k-points): 29 s (bands at 37 k-points) and 38 s (bands at 46 k-points) on 16 vCPUs (AMD EPYC).", "r²SCAN+SOC single point with band energies (24 atoms, 36 k-points, with a search for the band edges over many further k-points): 3.4 min on 16 vCPUs (AMD EPYC).", "Together these used 79 vCPU-minutes."]}}